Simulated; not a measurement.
{"formula": "Pd7Cu4Ag", "space_group": "C2/m", "property": "relaxed structure and formation energy", "method": {"name": "r²SCAN", "program": "dft", "known_error": "On alloys and other crystals with few anions or none in our tests, it missed measured formation enthalpies by 0.05 eV per atom and volumes by 1.5% on average. Its competing phases and elements may have used any of our builds. Put on one zero, their energies agreed within 0.13 meV per atom in nine of ten, but about one magnetic run in fifty ended in another state."}, "notes": ["A learned potential took the relaxation's first steps, and DFT finished it. No distortion of lower symmetry was looked for, except any that an order of spins or orbitals brings, so the crystal may be unstable against one.", "The hull is built from a list of measured and predicted phases of these elements, in the same method. Most of those were relaxed by a learned potential and then loosely by DFT, which in a few left the potential's cell as it was.", "In our tests the cohesive energies of 22 transition metals missed by 0.4 eV per atom on average, and a compound carries its elements' errors in proportion.", "The states at the Fermi level are averaged over about 0.1 eV.", "A label such as Pd1 counts that element's sites, in the structure's order.", "The formation energy is relative to fcc Pd (ferromagnetic in r²SCAN, unlike the real metal; the moments lower that metal by about 10 meV per Pd atom), fcc Cu and fcc Ag.", "Our list of phases has no other structure of this formula, so none was compared."], "values": {"formation_energy_eV_per_atom": -0.063, "energy_above_hull_meV_per_atom": 32, "cohesive_energy_eV_per_atom": 3.99, "band_gap_eV": 0.0, "states_at_fermi_level_per_eV_per_atom": 0.71, "unenhanced_sommerfeld_coefficient_mJ_per_K2_per_mol_of_atoms": 1.68, "density_g_per_cm3": 10.89, "volume_Å3_per_atom": 14.07, "magnetic_order": "none", "dimensions_of_bonding": 3, "is_polar": false, "nearest_neighbours_Å": {"Pd–Cu": 2.65, "Pd–Pd": 2.66, "Pd–Ag": 2.72}, "neighbours": {"Pd1 and Pd3": "6 Pd at 2.66 to 2.75 Å and 6 Cu at 2.65 to 2.76 Å [cuboctahedron]", "Pd2": "6 Pd at 2.66 to 2.74 Å, 5 Cu (2 at 2.68, 2 at 2.69 and 1 at 2.72 Å) and 1 Ag at 2.76 Å [cuboctahedron]", "Pd4": "4 Cu (2 at 2.68, 1 at 2.76 and 1 at 2.84 Å), 3 Ag at 2.72 Å and 5 Pd (2 at 2.72 and 3 at 2.75 Å) [cuboctahedron]", "Cu1": "9 Pd at 2.68 to 2.84 Å, 1 Cu at 2.68 Å and 2 Ag at 2.76 Å [cuboctahedron]", "Cu2": "9 Pd at 2.65 to 2.76 Å and 3 Cu (1 at 2.68 and 2 at 2.69 Å) [cuboctahedron]", "Ag": "8 Pd (6 at 2.72 and 2 at 2.76 Å) and 4 Cu at 2.76 Å [cuboctahedron]"}, "shortest_distances_of_other_pairs_Å": {"Ag–Ag": 3.78}, "lowest_mixture_of_other_formulas": [{"formula": "PdCu", "space_group": "Pm-3m", "share_of_atoms": 0.667, "formation_energy_eV_per_atom": -0.124, "structure_is_from": "the Materials Project"}, {"formula": "PdAg", "space_group": "R-3m", "share_of_atoms": 0.167, "formation_energy_eV_per_atom": -0.076, "structure_is_from": "the Materials Project"}, {"formula": "Pd", "share_of_atoms": 0.167}], "energy_above_that_mixture_meV_per_atom": 32}, "structure": {"cell": {"a": 8.58, "b": 3.784, "c": 10.919, "beta": 107.82}, "sites": [["Pd", "2a", 0, 0, 0], ["Pd", "4i", 0.0043, 0, 0.7538], ["Pd", "4i", 0.3304, 0, 0.8385], ["Pd", "4i", 0.3326, 0, 0.5874], ["Cu", "4i", 0.3291, 0, 0.3265], ["Cu", "4i", 0.332, 0, 0.0818], ["Ag", "2c", 0, 0, 0.5]], "relaxed_in": "r²SCAN", "before_relaxation": {"source": "a calculated one from the Alexandria database", "space_group": "C2/m", "cell": {"a": 8.709, "b": 3.798, "c": 11.144, "beta": 108.09}, "sites": [["Pd", "2a", 0, 0, 0], ["Pd", "4i", 0.0046, 0, 0.7546], ["Pd", "4i", 0.3302, 0, 0.8377], ["Pd", "4i", 0.3322, 0, 0.588], ["Cu", "4i", 0.3298, 0, 0.3266], ["Cu", "4i", 0.3316, 0, 0.081], ["Ag", "2c", 0, 0, 0.5]]}}, "notes_on_the_results": {"notes": ["No lower state came from starting with parallel or opposed spins."]}, "run_times": {"relaxation_and_ground_state": ["The learned potential PET-MAD, first guess at the structure, which DFT may not use (12 atoms): 17 s on 4 vCPUs (AMD EPYC).", "r²SCAN single point, 2 runs (12 atoms): 32 s (60 k-points, spin-polarised) and 35 s (225 k-points, light settings) on 4 vCPUs (Intel Xeon).", "r²SCAN single point, 12 runs (12 atoms): from 11 s to 33 s (both of those: 225 k-points, spin-polarised, light settings) on 16 vCPUs, summing to 4.0 min.", "r²SCAN relaxation, 2 runs (12 atoms): 23 s (240 k-points, 5 steps) and 34 s (540 k-points, 4 steps) on 16 vCPUs (Intel Xeon).", "r²SCAN single point with band energies (12 atoms, 288 k-points, bands at 314 k-points): 28 s on 16 vCPUs (Intel Xeon).", "Together these used 91 vCPU-minutes."]}}